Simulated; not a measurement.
{"formula": "YAg2", "space_group": "I4/mmm", "property": "pair of antisites", "of": {"defect": "Ag and Y on each other's sites", "charge": 0}, "method": {"name": "r²SCAN supercell, relaxed in a fixed cell", "program": "dft", "known_error": "It wasn't checked against measurement; in our tests larger cells changed it by up to 0.52 eV, and may change it by more where the two atoms aren't neighbours or leave their sites."}, "notes": ["Two nearby atoms of unlike elements, from among Ag and Y, were exchanged in a supercell of 48 atoms that repeats every 10.5 Å, and all atoms were relaxed in the fixed cell."], "caution": "The crystal's structure or ground state is in some doubt; see the notes after the results.", "values": {"energy_to_exchange_two_nearby_atoms_eV": 2.16}, "structure": {"cell": {"a": 3.715, "c": 9.226}, "sites": [["Y", "2a", 0, 0, 0], ["Ag", "4e", 0, 0, 0.3291]], "relaxed_in": "r²SCAN", "starting_structure": "a calculated one from the Materials Project"}, "ground_state": {"method": "r²SCAN", "program": "dft", "energy_above_hull_meV_per_atom": 0, "magnetic_order": "none"}, "notes_on_the_results": {"notes": ["The cheapest pair is Ag–Y (3.04 Å), whose exchange takes 2.16 eV.", "The mean distance to the atoms that were nearest to each site goes from 3.05 to 3.28 Å with Y on Ag's site (6 Ag and 4 Y, which end at 2.77 to 3.97 Å) and from 3.06 to 3.11 Å with Ag on Y's site (1 Y and 9 Ag, which end at 2.67 to 3.59 Å). Those atoms are each site's nearest before the swap, and needn't be so afterwards. One Y atom moves by 0.8 Å.", "A learned potential (PET-OMat) gave DFT its first guesses, and found no other low minimum by pushing the atoms around this pair, leaving aside any in which it goes back. Also relaxed: Ag–Y (3.06 Å), 0.32 eV higher. That comparison is only on the relaxation's coarser k-points.", "The remaining notes are on the crystal's structure and ground state.", "Learned potentials relaxed some other structures of this formula and put them higher, and DFT didn't calculate them, so one may still be lower."]}, "run_times": {"this_property": ["The learned potential PET-OMat, relaxations of a supercell with an antisite pair (48 atoms, 2 defect positions): 28 s on 16 vCPUs (AMD EPYC).", "r²SCAN relaxation in a fixed cell, 3 runs (48 atoms, 16 k-points): from 19 s (3 steps) to 46 s (4 steps) on 16 vCPUs (AMD EPYC), summing to 96 s.", "r²SCAN single point, 5 runs (48 atoms): from 33 s (16 k-points, spin-polarised) to 76 s (144 k-points) on 16 vCPUs (AMD EPYC), summing to 4.8 min.", "r²SCAN single point, 2 runs (3 atoms): 5 s (256 k-points) and 12 s (2,304 k-points) on 4 vCPUs (AMD EPYC).", "Together these used 1.8 vCPU-hours.", "Its runs, timed or not, include those on the perfect crystal."]}}